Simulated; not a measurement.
{"formula": "PdVF6", "space_group": "P-1", "property": "magnetic ground state among collinear orders", "method": {"name": "r²SCAN+U (U = 1 eV on V)", "program": "dft", "known_error": "On oxides and halides with a U in our tests, it told rightly whether a magnet has a net moment or is an antiferromagnet in 158 of 184, missed measured ordered moments by 0.3 μB on average, and gave an order to 10 of 11 that really have none. Its competing phases and elements may have used one too. Put on one zero, their energies agreed within 0.13 meV per atom in nine of ten, but about one magnetic run in fifty ended in another state."}, "notes": ["The moments are spins alone, and a site's is that within a sphere whose radius is about 0.4 of its atom's shortest bond.", "A label such as F3 counts that element's sites, in the structure's order.", "With a U, an order of the d orbitals can distort a crystal far more than it really does."], "caution": "Some of these results are doubtful; see the notes after them.", "values": {"magnetic_order": "antiferromagnetic", "kind_of_order_is_decided_in_this_method": true, "net_moment_μB_per_formula_unit": 0.0, "site_moments_μB": {"Pd": [1.41, -1.41], "V": [0.77, -0.77], "F3": [0.03, -0.03], "F2": [0.06, -0.06], "F1": [0.05, -0.05]}, "list_of_orders": [{"order": "spins opposed in all of the Pd–V pairs at 3.74 Å, none at 3.76 Å, half of the Pd–Pd pairs at 5.05 Å and all at 5.09 Å", "energy_meV_per_magnetic_atom": -36}, {"order": "spins opposed in all of the Pd–V pairs at 3.74 Å, half at 3.76 Å, 1/4 of the Pd–Pd pairs at 5.05 Å and half at 5.09 Å", "energy_meV_per_magnetic_atom": -34}, {"order": "spins opposed in half of the Pd–V pairs at 3.74 Å, all at 3.76 Å, all of the Pd–Pd pairs at 5.05 Å and none at 5.09 Å", "energy_meV_per_magnetic_atom": -31}, {"order": "Pd opposed to V (spins opposed in all of the Pd–V pairs at 3.74 Å, all at 3.76 Å, none of the Pd–Pd pairs at 5.05 Å and none at 5.09 Å)", "energy_meV_per_magnetic_atom": -30}, {"order": "the ground state's order (spins opposed in half of the Pd–V pairs at 3.74 Å, all at 3.76 Å, half of the Pd–Pd pairs at 5.05 Å and all at 5.09 Å)", "energy_meV_per_magnetic_atom": -19.1}, {"order": "parallel spins", "energy_meV_per_magnetic_atom": 0}]}, "structure": {"cell": {"a": 5.038, "b": 5.049, "c": 5.471, "alpha": 90.14, "beta": 116.81, "gamma": 119.74}, "sites": [["Pd", "1a", 0, 0, 0], ["V", "1g", 0, 0.5, 0.5], ["F", "2i", 0.1359, 0.7163, 0.26], ["F", "2i", 0.1438, 0.8756, 0.722], ["F", "2i", 0.4507, 0.5904, 0.7324]], "relaxed_in": "r²SCAN+U (U = 1 eV on V)", "starting_structure": "a calculated one from the Open Quantum Materials Database"}, "ground_state": {"method": "r²SCAN+U", "program": "dft", "energy_above_hull_meV_per_atom": 0}, "notes_on_the_results": {"notes": ["By their coarse meshes of k-points, the list's energies can be several meV off.", "The crystal's relaxation began in space group R-3 with 8 atoms in the primitive cell, and didn't keep that symmetry.", "Spins are opposed in all of the Pd–V pairs at 3.72 Å and in none at 3.76 Å. The spins form alternating (1 0 −2) layers, 2.7 Å apart.", "This is the lowest state found from 16 collinear starts. The list's distances and energies, per Pd or V atom, are from rougher runs with fewer k-points, on the structure relaxed from parallel spins. With the two compared states relaxed and with the full k-points, this state lies 41 meV per Pd or V atom below parallel spins. The list leaves out further states, from −31 up.", "This order ends lower than in the list, after a relaxation that strains the crystal by up to 1.7% and shifts atoms by up to 0.08 Å.", "The electrons with a U may settle in several states, and this is the lowest that a search found in this cell. The orbitals with a U have less symmetry than the starting structure, and the atoms were free to follow. A run that starts from free atoms' orbitals, with high parallel spins, ends instead in a metal. Before DFT's relaxation, which may have begun from a structure that a learned potential had relaxed, that lies 53 meV per atom above the lowest state that a search of the orbitals finds.", "The crystal has moments on Pd, which has no U, and in our tests on such compounds the gap in r²SCAN+U was typically a third of HSE06's."]}}